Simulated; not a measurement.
{"formula": "WCo5Ga4", "space_group": "P4/mmm", "property": "Bader charges", "method": {"name": "r²SCAN, with Bader's analysis of the density", "program": "our DFT code", "known_error": "In our tests on over 100 crystals, our DFT code's and VASP's mean charges of an element differed by 0.01 e in the median, and by about 0.3 e at most, in perchlorates, where our DFT code's match a calculation with all the electrons."}, "notes": ["Sites are numbered by element in the order of the structure's list, and are given only where an element's atoms differ by 0.05 e or more.", "A range is over the atoms of one site, which the magnetic order or its distortion makes unlike.", "A Bader charge is not an oxidation state: in a salt it's usually smaller, and in an alloy it also counts how the atoms share the space.", "Our own script averages the atoms' charges, and gives any maximum of the density on a bond between two like atoms of a non-metal or metalloid to those atoms.", "Electrons between the atoms, as in an electride, count as an atom's unless the density has a maximum there.", "The values leave out spin–orbit coupling.", "The remaining notes are on the crystal's structure and ground state.", "r²SCAN puts the magnetic metals Cr, Fe and Co too low in energy beside many of their compounds, so one that has been made can seem unstable, most of all where that element is among its competing phases.", "r²SCAN can give a metal moments that are too large, or that the real one lacks, and can choose the wrong order."], "structure": {"cell": {"a": 2.806, "c": 15.276}, "sites": [["W", "1a", 0, 0, 0], ["Co", "1d", 0.5, 0.5, 0.5], ["Co", "2h", 0.5, 0.5, 0.1116], ["Co", "2h", 0.5, 0.5, 0.3077], ["Ga", "2g", 0, 0, 0.2109], ["Ga", "2g", 0, 0, 0.4037]], "relaxed_in": "r²SCAN", "starting_structure": "a calculated one from the Alexandria database"}, "values": {"mean_charges_e": {"W": 0.43, "Co": -0.33, "Ga": 0.3}, "charges_of_unlike_sites_e": {"Co1": {"from": -0.36, "to": -0.29}, "Co2": -0.32, "Co3": {"from": -0.36, "to": -0.31}, "Ga1": 0.27, "Ga2": 0.33}, "mean_basin_volumes_Å3": {"W": 14.9, "Co": 11.9, "Ga": 11.5}}, "ground_state": {"method": "r²SCAN", "program": "our DFT code", "energy_above_hull_meV_per_atom": 24, "magnetic_order": "ferrimagnetic"}, "run_times": {"this_property": ["Our DFT code, r²SCAN single point with Bader charges (20 atoms, 392 k-points, spin-polarised): 1.9 min on 16 vCPUs (AMD EPYC)."]}}